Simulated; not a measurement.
{"formula": "Sc2Ni2Sn", "space_group": "P4/mbm", "property": "vacancy", "of": {"defect": "Sc vacancy", "ends_as": "Ni on Sc's site beside a vacancy of Ni", "charge": 0}, "method": {"name": "r²SCAN supercell, relaxed in a fixed cell", "program": "dft", "known_error": "In 25 pure metals the vacancy's energy was 0.3 eV from the measured one on average and up to 1.1 eV off; no alloy or metallic compound was checked, and of magnetic compounds only two oxides, whose O vacancies were 0.3 and 0.9 eV too high."}, "notes": ["It is in a supercell of 60 atoms that repeats every 10.0 Å.", "In the compound the chemical potential of Sc is at most its element's, and wherever it is lower, the vacancy costs less by as much.", "The values leave out spin–orbit coupling."], "caution": "The crystal's structure or ground state is in some doubt; see the notes after the results.", "structure": {"cell": {"a": 7.08, "c": 3.356}, "sites": [["Sc", "4g", 0.1693, 0.6693, 0], ["Ni", "4h", 0.3762, 0.8762, 0.5], ["Sn", "2b", 0, 0, 0.5]], "relaxed_in": "r²SCAN", "starting_structure": "a measured one from the Crystallography Open Database"}, "values": {"formation_energy_with_its_atom_put_in_its_element_eV": 3.11, "the_same_with_no_atom_moved_eV": 3.59, "element_as": "hcp Sc (space group P6_3/mmc, ferromagnetic in r²SCAN, unlike the real metal; the moments lower that metal by about 40 meV per Sc atom)", "change_of_net_moment_muB": 0.0}, "ground_state": {"method": "r²SCAN", "program": "dft", "energy_above_hull_meV_per_atom": 12, "magnetic_order": "none"}, "notes_on_the_results": {"notes": ["Relaxing moves the nearest atoms: 6 Ni by 0.08 to 2.46 Å inwards; 4 Sn by 0.06 Å inwards on average. That counts only the distance from the site, and the whole move is up to 2.88 Å. One Ni atom moves into the empty site and leaves its own, so the defect is an antisite beside a vacancy of Ni. The distances that shorten by 0.4 Å or more, to under 3.6 Å, are 2 Ni–Ni from 5.19 to 2.43 Å, 2 Ni–Ni from 3.97 to 2.54 Å, 1 Ni–Ni from 3.36 to 2.59 Å, 1 Ni–Sc from 5.44 to 3.19 Å, 1 Ni–Sc from 5.71 to 3.28 Å and 2 Ni–Sn from 4.37 to 3.00 Å.", "A learned potential (PET-OMat) gave DFT its first guess. It also pushed the atoms around this vacancy to look for other minima, and the lowest that it reached in that way led DFT to the form that counts. Such a search can miss a still lower one. Also relaxed: the same site from its first guess, 0.32 eV higher (its largest move is Ni's 0.19 Å). That comparison is only on the relaxation's coarser k-points.", "The remaining notes are on the crystal's structure and ground state.", "Learned potentials relaxed some other structures of this formula and put them higher, and DFT didn't calculate them, so one may still be lower."]}, "run_times": {"this_property": ["The learned potential PET-OMat, relaxations of a supercell with a vacancy (59 atoms, 1 defect position): 33 s on 16 vCPUs (AMD EPYC).", "r²SCAN relaxation in a fixed cell, 3 runs (3×3×3 k-mesh): from 58 s (59 atoms, 4 steps) to 90 s (59 atoms, 5 steps) on 16 vCPUs (AMD EPYC), summing to 3.7 min.", "r²SCAN single point, 6 runs (59 atoms): from 44 s (3×3×3 k-mesh) to 3.8 min (128 k-points) on 16 vCPUs (AMD EPYC), summing to 15 min.", "r²SCAN single point, 2 runs (10 atoms): 11 s (162 k-points) and 26 s (768 k-points) on 4 vCPUs (AMD EPYC).", "Together these used 5.3 vCPU-hours.", "Its runs, timed or not, include those on the perfect crystal, but not any shared ones behind its element's energy."]}}